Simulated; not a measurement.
{"formula": "UFe2Ge2", "space_group": "I4/mmm", "property": "electric field gradients and quadrupole couplings", "method": {"name": "r²SCAN", "program": "dft", "known_error": "In our tests on 74 crystals, none a known magnet or with a U, 83 quadrupole couplings lay typically 10% from the measured ones, but small ones can be far off, and in four salts with nearly degenerate d orbitals Fe's Mössbauer splittings were mostly 1.6 to 3 times too large."}, "notes": ["The gradients are for atoms at rest. Vzz is the tensor's principal value of largest size. A coupling is the size of eQVzz/h, for the isotope's tabulated quadrupole moment Q (Stone, IAEA, INDC(NDS)-0833, 2021).", "Spin–orbit coupling is left out, which can move the gradients at and beside U. In our tests it moved some heavy elements' by next to nothing, and Bi's in Bi₂Se₃ by over half.", "The gradients are those of the magnetic state, whose order, uneven filling of the orbitals or slight distortion can give a site a gradient or an asymmetry that the structure's symmetry forbids. Where it makes a site's atoms differ, the largest is given. An NQR line leaves out the hyperfine field of that order, which would split it.", "The remaining notes are on the crystal's structure and ground state.", "A partly filled 5f shell has several states in r²SCAN, and a calculation can end in one that is up to 0.1 eV per atom above the lowest, with another gap and another ranking of the magnetic orders. In our tests, r²SCAN's volumes for metals with moments on uranium ran from 4% too small to 7% too large.", "DFT can miss strong correlation in the 5f bands of uranium, so the real states at the Fermi level may be quite different.", "r²SCAN can give a metal moments that are too large, or that the real one lacks, and can choose the wrong order."], "caution": "Some of these results are doubtful; see the notes after them.", "values": {"sites": {"U": {"Vzz_1e21_V_per_m2": null}, "Fe": {"Vzz_1e21_V_per_m2": -1.03, "asymmetry": 0.0}, "Ge": {"Vzz_1e21_V_per_m2": 7.34, "asymmetry": 0.0, "Vzz_axis": "along c (towards a neighbouring Ge)", "isotope": "73Ge", "quadrupole_coupling_size_MHz": 34.8, "highest_NQR_line_MHz": 5.79}}}, "structure": {"cell": {"a": 4.041, "c": 10.395}, "sites": [["U", "2a", 0, 0, 0], ["Fe", "4d", 0, 0.5, 0.25], ["Ge", "4e", 0, 0, 0.3816]], "relaxed_in": "r²SCAN", "starting_structure": "a calculated one from the Materials Project"}, "ground_state": {"method": "r²SCAN", "program": "dft", "energy_above_hull_meV_per_atom": 0, "magnetic_order": "ferrimagnetic"}, "notes_on_the_results": {"notes": ["In 10²¹ V/m², Vzz comes out as −9.64 (asymmetry 0.00) at U. That isn't given as a value, since the f shell may be partly filled, and this calculation can't be relied on for which of its orbitals are filled.", "By Löwdin's projections, Ge's p orbital along the axis of Vzz holds 0.96 electrons, and the two across it 1.11 each on average. These counts move charge from anions to cations, so they compare only between sites with like neighbours, and to about 0.03 electron. In our tests an imbalance of under 0.2 electron followed the gradient poorly.", "At Fe, a coarser mesh of k-points may change the gradient by up to a quarter, or by 0.04 × 10²¹ V/m² where it is small.", "The remaining notes are on the crystal's structure and ground state.", "Learned potentials relaxed some other structures of this formula and put them higher, and DFT didn't calculate them, so one may still be lower.", "The ground state's moments on uranium are the spins alone, without the orbital moments that spin–orbit coupling brings. The real moments on uranium, and their order, may be quite different, and in many such metals they vanish."]}, "run_times": {"this_property": ["r²SCAN single point with electric field gradients (5 atoms, 4,608 k-points, spin-polarised): 44 s on 16 vCPUs (AMD EPYC).", "r²SCAN single point with electric field gradients (5 atoms, 2,304 k-points, spin-polarised): 70 s on 4 vCPUs (AMD EPYC).", "r²SCAN single point (5 atoms, 1,125 k-points, spin-polarised): 52 s on 4 vCPUs (AMD EPYC).", "Together these used 20 vCPU-minutes."]}}